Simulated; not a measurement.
{"formula": "GdAgGe", "space_group": "P-62m", "property": "relaxed structure and ground state", "method": {"name": "BLYP", "program": "dft", "in_general": "The crystal is relaxed with density functional theory in a plane-wave PAW code, using BLYP, a GGA functional, with spin. DFT starts from a learned potential's guess (PET-MAD or PET-OMat) where that lies near the starting structure, and from the starting structure too where the guess goes far. A few collinear magnetic orders are tried wherever a moment survives, and the relaxation keeps the starting symmetry unless such an order lowers it. All this is at 0 K, for perfectly ordered crystals, without zero-point energy, spin–orbit coupling, a Hubbard U or long-range dispersion forces."}, "structure": {"cell": {"a": 7.423, "c": 4.311}, "sites": [["Gd", "3f", 0.4117, 0, 0], ["Ag", "3g", 0.7449, 0, 0.5], ["Ge", "1a", 0, 0, 0], ["Ge", "2d", "1/3", "2/3", 0.5]], "relaxed_in": "BLYP", "starting_structure": "a measured one from the Crystallography Open Database", "before_relaxation": {"space_group": "P-62m", "cell": {"a": 7.165, "c": 4.234}, "sites": [["Gd", "3f", 0.4167, 0, 0], ["Ag", "3g", 0.7513, 0, 0.5], ["Ge", "1a", 0, 0, 0], ["Ge", "2d", "1/3", "2/3", 0.5]]}}, "values": {"volume_Å3_per_atom": 22.86, "density_g_per_cm3": 8.18, "formation_energy_eV_per_atom": -0.589, "band_gap_eV": 0.0, "magnetic_order": "ferromagnetic", "net_spin_moment_μB_per_formula_unit": 7.0, "largest_atomic_spin_moment_μB": 6.93}, "measured": ["Measured at an unlisted temperature: a = 7.165 Å and c = 4.234 Å (Gibson et al., Journal of Alloys and Compounds, 1996; COD 1509361). The relaxed volume is 9.3% larger. In the measured cell, the relaxed fractional coordinates put every atom within 0.05 Å of its measured place. One Ag atom's 2 nearest Ag in the measured crystal lie at a mean of 3.09 Å, and in the relaxed one the same atoms lie at a mean of 3.28 Å. Either the calculation or the measurement may be at fault, since published coordinates are often much less sure than the cell."], "notes_on_the_results": {"notes": ["Relaxed GdAgGe: space group P-62m, 9 atoms in the primitive cell, 22.86 Å³ per atom, 8.18 g/cm³", "Neighbours: Gd has 5 Ge (1 at 3.06 and 4 at 3.11 Å) and 6 Ag (2 at 3.28 and 4 at 3.43 Å). Ag has 4 Ge (2 at 2.81 and 2 at 2.87 Å), 2 Ag at 3.28 Å and 6 Gd (2 at 3.28 and 4 at 3.43 Å). Ge1 has 6 Ag at 2.87 Å and 3 Gd at 3.06 Å. Ge2 has 3 Ag at 2.81 Å and 6 Gd at 3.11 Å. The shortest Gd–Gd distance is 3.88 Å.", "Formation energy: −0.589 eV per atom, from hcp Gd (space group P6_3/mmc, antiferromagnetic in BLYP, unlike the real metal), fcc Ag (space group Fm-3m) and Ge (space group Fd-3m).", "Magnetism: undecided, since the lowest states are too close to rank with confidence. One has opposed spins and no net moment, and the results here are for another, which is ferromagnetic, with a net moment of 7.00 μB per formula unit (μ₀M = 1.190 T). The moments within atomic spheres, whose radii are about 0.4 of each atom's shortest bond and so grow with it, are Gd 6.93, Ge2 −0.03 μB.", "This is the lowest state found from eight collinear starts. On the structure relaxed from parallel spins, rougher runs with fewer k-points give the states these energies in meV per Gd, by the share of Gd–Gd pairs that are opposed: 1/3 at 3.88 Å, none at 4.31 Å and 2/3 at 5.29 Å, −0.6; parallel, 0; 2/3 at 3.88 Å, none at 4.31 Å and 2/3 at 5.29 Å, +1.4; 2/3 at 3.88 Å, none at 4.31 Å and none at 5.29 Å, +1.7. With the full k-points, and relaxed only where that promised a gain, the best other state lies 0.2 meV per Gd higher. The list leaves out further states, from +2.6 up.", "Band gap (BLYP): none, as the valence and conduction bands overlap, by at least 0.34 eV. The density of states at the Fermi level, averaged over about 0.1 eV, is 0.18 per eV per atom. Its spin polarisation is 28%, in favour of the minority spin."]}, "run_times": {"this_calculation": ["BLYP single point, 8 runs (spin-polarised): from 10 s (9 atoms, 96 k-points) to 43 s (18 atoms, 100 k-points, light settings) on 4 vCPUs (AMD EPYC), summing to 3.0 min.", "BLYP single point, 6 runs (spin-polarised): from 21 s (18 atoms, 144 k-points, light settings) to 2.6 min (18 atoms, 288 k-points) on 16 vCPUs, summing to 4.7 min.", "BLYP relaxation (9 atoms, 225 k-points, spin-polarised, 6 steps): 29 s on 4 vCPUs (AMD EPYC).", "BLYP single point with band energies, 2 runs (9 atoms, 576 k-points, spin-polarised): 51 s (bands at 116 k-points) and 68 s (bands at 323 k-points) on 16 vCPUs (Intel Xeon).", "BLYP single point with band energies, 2 runs (9 atoms, 576 k-points, spin-polarised): 43 s (bands at 21 k-points) and 44 s (bands at 33 k-points) on 4 vCPUs (AMD EPYC).", "Together these used 2.1 vCPU-hours."]}}